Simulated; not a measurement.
{"formula": "Ba2GeP2", "space_group": "P2_1/c", "property": "infrared spectrum", "method": {"name": "r²SCAN+rVV10, from the harmonic vibrations at Γ and the Born charges, with the response to a field in r²SCAN", "program": "dft", "known_error": "In our tests of r²SCAN on 200 measured infrared and Raman lines of 41 crystals, half of the frequencies were within 1.6% and nine in ten within 7%, soft ones worst, but no intensity was compared with a measurement."}, "notes": ["By symmetry, the optical modes are 15Ag + 15Bg, seen in Raman spectra alone; and 14Au + 13Bu, seen in infrared spectra alone.", "Only a few kinds of bond are examined in naming a mode's motion, so it may also stretch others.", "The lines are at their harmonic, transverse frequencies. Stability away from Γ wasn't calculated. Intensities are areas, averaged over directions and for a mole of the formula as it's written. A relative one has the largest as 100, and is null where symmetry forbids the line. Brackets give the direction of the field that is absorbed. Only the main shares of the kinetic energy are given."], "caution": "The crystal's structure or ground state is in some doubt; see the notes after the results.", "structure": {"cell": {"a": 8.561, "b": 9.536, "c": 7.493, "beta": 105.97}, "sites": [["Ba", "4e", 0.0077, 0.1427, 0.2611], ["Ba", "4e", 0.4805, 0.6628, 0.0993], ["Ge", "4e", 0.357, 0.0296, 0.9737], ["P", "4e", 0.2369, 0.5988, 0.6582], ["P", "4e", 0.2446, 0.096, 0.6726]], "relaxed_in": "r²SCAN+rVV10", "starting_structure": "a calculated one from the Materials Project"}, "values": {"infrared_active_lines": 27, "strongest_line_cm-1": 368, "its_intensity_km_per_mol": 479, "total_intensity_km_per_mol": 2074, "highest_polar_longitudinal_frequency_cm-1": 392, "lines": [{"frequency_cm-1": 57, "symmetry": "Bg", "relative_intensity": null, "raman_active": true, "kinetic_energy": "Ba 93%"}, {"frequency_cm-1": 59, "symmetry": "Au (∥ b)", "relative_intensity": 0, "raman_active": false, "kinetic_energy": "Ba 69%, Ge 19%"}, {"frequency_cm-1": 60, "symmetry": "Ag", "relative_intensity": null, "raman_active": true, "kinetic_energy": "Ba 88%"}, {"frequency_cm-1": 63, "symmetry": "Bu (⊥ b)", "relative_intensity": 0, "raman_active": false, "kinetic_energy": "Ba 90%"}, {"frequency_cm-1": 65, "symmetry": "Au (∥ b)", "relative_intensity": 0, "raman_active": false, "kinetic_energy": "Ba 68%, Ge 30%"}, {"frequency_cm-1": 69, "symmetry": "Bu (⊥ b)", "relative_intensity": 5, "raman_active": false, "kinetic_energy": "Ba 80%"}, {"frequency_cm-1": 70, "symmetry": "Ag", "relative_intensity": null, "raman_active": true, "kinetic_energy": "Ba 94%"}, {"frequency_cm-1": 71, "symmetry": "Ag", "relative_intensity": null, "raman_active": true, "kinetic_energy": "Ba 96%"}, {"frequency_cm-1": 73, "symmetry": "Au (∥ b)", "relative_intensity": 0, "raman_active": false, "kinetic_energy": "Ba 85%"}, {"frequency_cm-1": 78, "symmetry": "Au (∥ b)", "relative_intensity": 1, "raman_active": false, "kinetic_energy": "Ba 75%, Ge 20%"}, {"frequency_cm-1": 78, "symmetry": "Ag", "relative_intensity": null, "raman_active": true, "kinetic_energy": "Ba 80%"}, {"frequency_cm-1": 83, "symmetry": "Bg", "relative_intensity": null, "raman_active": true, "kinetic_energy": "Ba 96%"}, {"frequency_cm-1": 83, "symmetry": "Ag", "relative_intensity": null, "raman_active": true, "kinetic_energy": "Ba 98%"}, {"frequency_cm-1": 84, "symmetry": "Au (∥ b)", "relative_intensity": 0, "raman_active": false, "kinetic_energy": "Ba 85%"}, {"frequency_cm-1": 85, "symmetry": "Bg", "relative_intensity": null, "raman_active": true, "kinetic_energy": "Ba 82%, Ge 16%"}, {"frequency_cm-1": 86, "symmetry": "Bu (⊥ b)", "relative_intensity": 0, "raman_active": false, "kinetic_energy": "Ba 78%, Ge 19%"}, {"frequency_cm-1": 92, "symmetry": "Bu (⊥ b)", "relative_intensity": 0, "raman_active": false, "kinetic_energy": "Ba 73%, Ge 26%"}, {"frequency_cm-1": 96, "symmetry": "Bg", "relative_intensity": null, "raman_active": true, "kinetic_energy": "Ba 88%"}, {"frequency_cm-1": 105, "symmetry": "Bg", "relative_intensity": null, "raman_active": true, "kinetic_energy": "Ba 77%, Ge 20%"}, {"frequency_cm-1": 106, "symmetry": "Bu (⊥ b)", "relative_intensity": 19, "raman_active": false, "kinetic_energy": "Ba 62%, Ge 37%"}, {"frequency_cm-1": 107, "symmetry": "Au (∥ b)", "relative_intensity": 2, "raman_active": false, "kinetic_energy": "Ba 57%, Ge 33%"}, {"frequency_cm-1": 109, "symmetry": "Ag", "relative_intensity": null, "raman_active": true, "kinetic_energy": "Ba 86%"}, {"frequency_cm-1": 113, "symmetry": "Bg", "relative_intensity": null, "raman_active": true, "kinetic_energy": "Ge 51%, Ba 46%"}, {"frequency_cm-1": 114, "symmetry": "Ag", "relative_intensity": null, "raman_active": true, "kinetic_energy": "Ge 72%, Ba 25%"}, {"frequency_cm-1": 120, "symmetry": "Au (∥ b)", "relative_intensity": 9, "raman_active": false, "kinetic_energy": "Ge 48%, Ba 29%, P 22%", "motion": "shifts Ge₂P₄ groups"}, {"frequency_cm-1": 122, "symmetry": "Bg", "relative_intensity": null, "raman_active": true, "kinetic_energy": "Ba 89%"}, {"frequency_cm-1": 130, "symmetry": "Bu (⊥ b)", "relative_intensity": 12, "raman_active": false, "kinetic_energy": "Ge 46%, Ba 34%, P 20%", "motion": "shifts Ge₂P₄ groups"}, {"frequency_cm-1": 132, "symmetry": "Ag", "relative_intensity": null, "raman_active": true, "kinetic_energy": "P 49%, Ge 47%", "motion": "turns Ge₂P₄ groups"}, {"frequency_cm-1": 137, "symmetry": "Bg", "relative_intensity": null, "raman_active": true, "kinetic_energy": "Ge 47%, P 45%", "motion": "turns Ge₂P₄ groups"}, {"frequency_cm-1": 137, "symmetry": "Bu (⊥ b)", "relative_intensity": 43, "raman_active": false, "kinetic_energy": "Ge 47%, Ba 34%, P 19%", "motion": "shifts Ge₂P₄ groups"}, {"frequency_cm-1": 147, "symmetry": "Au (∥ b)", "relative_intensity": 16, "raman_active": false, "kinetic_energy": "Ba 43%, P 29%, Ge 27%"}, {"frequency_cm-1": 156, "symmetry": "Bg", "relative_intensity": null, "raman_active": true, "kinetic_energy": "P 89%", "motion": "turns Ge₂P₄ groups"}, {"frequency_cm-1": 156, "symmetry": "Ag", "relative_intensity": null, "raman_active": true, "kinetic_energy": "P 87%", "motion": "turns Ge₂P₄ groups"}, {"frequency_cm-1": 161, "symmetry": "Ag", "relative_intensity": null, "raman_active": true, "kinetic_energy": "P 83%", "motion": "turns Ge₂P₄ groups"}, {"frequency_cm-1": 163, "symmetry": "Au (∥ b)", "relative_intensity": 5, "raman_active": false, "kinetic_energy": "P 89%", "motion": "bends Ge₂P₄ groups"}, {"frequency_cm-1": 166, "symmetry": "Bu (⊥ b)", "relative_intensity": 5, "raman_active": false, "kinetic_energy": "P 95%", "motion": "bends Ge₂P₄ groups"}, {"frequency_cm-1": 168, "symmetry": "Au (∥ b)", "relative_intensity": 29, "raman_active": false, "kinetic_energy": "P 78%, Ge 17%", "motion": "bends Ge₂P₄ groups"}, {"frequency_cm-1": 176, "symmetry": "Bu (⊥ b)", "relative_intensity": 22, "raman_active": false, "kinetic_energy": "P 92%", "motion": "bends Ge₂P₄ groups"}, {"frequency_cm-1": 176, "symmetry": "Bg", "relative_intensity": null, "raman_active": true, "kinetic_energy": "P 90%", "motion": "turns Ge₂P₄ groups"}, {"frequency_cm-1": 192, "symmetry": "Au (∥ b)", "relative_intensity": 2, "raman_active": false, "kinetic_energy": "P 77%, Ge 20%", "motion": "bends Ge₂P₄ groups"}, {"frequency_cm-1": 192, "symmetry": "Ag", "relative_intensity": null, "raman_active": true, "kinetic_energy": "P 84%", "motion": "bends Ge₂P₄ groups"}, {"frequency_cm-1": 192, "symmetry": "Bg", "relative_intensity": null, "raman_active": true, "kinetic_energy": "P 85%", "motion": "bends Ge₂P₄ groups"}, {"frequency_cm-1": 193, "symmetry": "Bu (⊥ b)", "relative_intensity": 47, "raman_active": false, "kinetic_energy": "P 79%, Ge 18%", "motion": "bends Ge₂P₄ groups"}, {"frequency_cm-1": 199, "symmetry": "Au (∥ b)", "relative_intensity": 16, "raman_active": false, "kinetic_energy": "P 92%", "motion": "bends Ge₂P₄ groups"}, {"frequency_cm-1": 208, "symmetry": "Bu (⊥ b)", "relative_intensity": 9, "raman_active": false, "kinetic_energy": "P 94%", "motion": "bends Ge₂P₄ groups"}, {"frequency_cm-1": 218, "symmetry": "Bg", "relative_intensity": null, "raman_active": true, "kinetic_energy": "P 85%"}, {"frequency_cm-1": 220, "symmetry": "Ag", "relative_intensity": null, "raman_active": true, "kinetic_energy": "P 77%, Ge 20%", "motion": "bends Ge₂P₄ groups"}, {"frequency_cm-1": 235, "symmetry": "Bg", "relative_intensity": null, "raman_active": true, "kinetic_energy": "Ge 61%, P 38%", "motion": "stretches Ge–Ge"}, {"frequency_cm-1": 236, "symmetry": "Ag", "relative_intensity": null, "raman_active": true, "kinetic_energy": "Ge 52%, P 47%", "motion": "stretches Ge–Ge"}, {"frequency_cm-1": 323, "symmetry": "Au (∥ b)", "relative_intensity": 0, "raman_active": false, "kinetic_energy": "P 90%", "motion": "stretches Ge–P symmetrically"}, {"frequency_cm-1": 324, "symmetry": "Bu (⊥ b)", "relative_intensity": 60, "raman_active": false, "kinetic_energy": "P 87%", "motion": "stretches Ge–P symmetrically"}, {"frequency_cm-1": 349, "symmetry": "Bg", "relative_intensity": null, "raman_active": true, "kinetic_energy": "P 71%, Ge 28%", "motion": "stretches Ge–P"}, {"frequency_cm-1": 351, "symmetry": "Ag", "relative_intensity": null, "raman_active": true, "kinetic_energy": "P 72%, Ge 28%", "motion": "stretches Ge–P"}, {"frequency_cm-1": 361, "symmetry": "Ag", "relative_intensity": null, "raman_active": true, "kinetic_energy": "P 70%, Ge 30%", "motion": "stretches Ge–P antisymmetrically"}, {"frequency_cm-1": 363, "symmetry": "Au (∥ b)", "relative_intensity": 29, "raman_active": false, "kinetic_energy": "P 64%, Ge 36%", "motion": "stretches Ge–P antisymmetrically"}, {"frequency_cm-1": 365, "symmetry": "Bg", "relative_intensity": null, "raman_active": true, "kinetic_energy": "P 70%, Ge 30%", "motion": "stretches Ge–P antisymmetrically"}, {"frequency_cm-1": 368, "symmetry": "Bu (⊥ b)", "relative_intensity": 100, "raman_active": false, "kinetic_energy": "P 66%, Ge 34%", "motion": "stretches Ge–P antisymmetrically"}]}, "ground_state": {"method": "r²SCAN+rVV10", "program": "dft", "energy_above_hull_meV_per_atom": 0, "magnetic_order": "none"}, "notes_on_the_results": {"notes": ["The Born charges, as means over directions and each element's atoms, are 2.40 for Ba, 0.96 for Ge and −2.88 for P. A line's dipole needn't follow from the mean Born charges, since their principal values run from 0.60 to 4.31 for Ba, from −0.53 to 2.32 for Ge and from −4.04 to −2.16 for P.", "The remaining notes are on the crystal's structure and ground state.", "At its size, the gap in r²SCAN+rVV10 is typically 20 to 40% too narrow, by our tests, and can be under half the real one."]}, "run_times": {"this_property": ["r²SCAN+rVV10 finite-difference Γ-point phonons with their ground state (20 atoms, 40 k-points): 4.9 min on 16 vCPUs (AMD EPYC).", "r²SCAN DFPT permittivity and Born charges with their ground state (20 atoms, 40 k-points, further k-points of its own for the field's response): 2.7 min on 16 vCPUs (AMD EPYC).", "Together these used 2.0 vCPU-hours."]}}